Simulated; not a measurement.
{"property": "formation energy and charge levels of a defect in a 2D semiconductor or insulator", "host": "monolayer MoS₂ (2H) under 4% biaxial tension", "formula": "MoS2", "defect": "Y on a site of Mo", "symbol": "Y_Mo", "series": ["Atoms on a site of Mo, in monolayer MoS₂ under 4% biaxial tension, with what is put in changing", "Y_Mo in monolayer MoS₂, with the biaxial strain changing"], "method": "Plane-wave PAW DFT in our DFT code, on a free-standing monolayer that repeats only in its plane, with no symmetry and no vibrations. r²SCAN+rVV10 made 60 rough relaxations in a cell of 48 sites at one k-point, from different sites, remade bonds, random moves and net spins, and from the lowest neutral shapes among 120 relaxations in a learned potential. The search had no starts from the learned potential PET-MAD. In 3,051 other cases its starts gave a neutral form over 0.1 eV (4% of a typical gap) below the other first starts' in 1.0%, and such a form of another defect in 2.4%. That test covered only neutral states. r²SCAN+rVV10 relaxed the lowest few at each charge in the main cell of 108 sites at Γ, and HSE06, which has no dispersion here, relaxed the lowest few of those, and each charge's shape at the next. r²SCAN+rVV10 also tried HSE06's lowest. rev-vdW-DF2 relaxed only r²SCAN+rVV10's lowest, or failing that HSE06's. Each of these three functionals has its own lattice, which is strained and held. Forces were brought under 0.025 eV/Å. The charges from −2 to +2 were tried. The screened hybrid is a single point on HSE06's structure. It is r²SCAN with a share of exact exchange that follows the sheet's calculated screening, from 5% at short range to 100% at long range. Spin–orbit coupling is only in the values that name it, which are single points with any moment along the normal. Each listed charge's lowest state in the main cell was tested by our DFT code's search for lower electronic states. A charged cell is corrected to a lone defect by our own form of the dielectric-slab correction (after Komsa and others, Phys. Rev. X 4, 031044), with r²SCAN+rVV10's static polarisabilities and the far atoms' potentials.", "lab_check_and_known_error": "This kind missed its lab check for levels, sites and ionisation energies, and passed it for the type of doping. The levels were measured by tunnelling in Mo and W dichalcogenides on substrates, while these sheets are free, and are themselves uncertain by 0.1 to 0.35 eV. With spin–orbit shifts added, HSE06's one-electron levels missed 21 measured depths by 0.30 eV on average (14% of the gap, against a mark of 10%), mostly by being shallower, and ordered 87% of clearly different pairs rightly. Its charge transition levels missed 12 by 0.29 eV (15%), the screened hybrid's by 0.27 (14%), and both ordered only 55% rightly. HSE06 had the measured type of doping in 24 of 26 cases, and the site, shape or spin in 10 of 14, some of them measured on thicker crystals, and two hosts' ionisation energies missed by 3% on average. Before doubtful measurements were set aside those were 25 of 29, 10 of 15 and, for three hosts, 6%. No formation energy was checked against a measurement. In r²SCAN+rVV10, and mostly in Mo and W dichalcogenides, a cell about twice as large moved formation energies and levels by 0.02 eV on average (under 1% of the mean energy or gap), though a shallow carrier's can move by 0.2. In that functional VASP repeated 49 formation energies to 0.02 eV on average (0.7% of their mean size), and 99 levels to under 0.01 eV (0.3% of the gap). In 59 cases from across this kind, a search with three times the starts found an HSE06 state that was over 0.1 eV lower (4% of a typical gap) at 10 of 195 charges, by up to 0.85 eV, though at none in a Mo or W dichalcogenide.", "definitions": "A defect counts as named while its guests stay near their sites and no other atom leaves its own by most of a bond. Other defects of the same atoms, such as swaps, weren't searched in full. Charge transition levels are thermodynamic, between the lowest shapes and spins found at each charge, and include the weakly screened energy of charging a sheet in vacuum. Of the band gaps, only the screened hybrid's and G₀W₀'s have that energy too, so a level just beyond another method's edge (a negative depth) can be inside a free sheet's gap. The screened hybrid's depths can be a few tenths of an eV too large, as its gap is mostly wider than G₀W₀'s and lacks spin–orbit coupling. A substrate or a dielectric would narrow the gap, and make donors and acceptors shallower. A carrier spreads over the cell if its mean weight on the outer half of the atoms is over 60% of that on all. A charge that is only such a carrier isn't counted, and a method that doesn't hold a charge has no value for its levels. A defect that is positive at mid-gap acts as a donor, and one that is negative as an acceptor, while a neutral one may still be a deep trap. There two charges are given where a level lies within 0.1 eV, and a neutral defect's spread carrier counts as given up. The screening length is 2π times the in-plane polarisability. One-electron levels are Kohn–Sham eigenvalues above that method's valence band, aligned by the far atoms with no charge correction. They're among the ten bands on either side of the last filled one, less those that spread over the cell. Without spin or spin–orbit coupling each holds two electrons. HSE06's solid reservoirs have r²SCAN+rVV10's cells, which are scaled to its own minimum unless they hold layers, chains or molecules. In a limit that is rich in one of the host's elements, the monolayer sets the other's, and no further compound is considered. A method in which the monolayer is unstable against its elements has no such limits. Heights count from the bent sheet, and nearest atoms are in Å from the defect's middle, with z along the normal. Moments are Hirshfeld's. A small v is a vacancy.", "notes": ["Y_Mo(0) has opposed moments in HSE06, which favours them, so it may be a broken-symmetry stand-in for the true spin state. Its largest moment is 0.4 μB there, and 0.3 in r²SCAN+rVV10.", "Y_Mo(-1) has opposed moments in HSE06, which favours them, so it may be a broken-symmetry stand-in for the true spin state. Its largest moment is 0.3 μB there, and 0.0 in r²SCAN+rVV10.", "At the charge +2, r²SCAN+rVV10 didn't hold a further hole at the defect.", "At the charge +1, r²SCAN+rVV10 didn't hold a further hole at the defect."], "host_values": {"lattice_constants_Å": {"HSE06": [3.276], "r²SCAN+rVV10": [3.299], "rev-vdW-DF2": [3.297]}, "bonds_in_HSE06_Å": {"Mo–S": [2.42]}, "band_gap_eV": {"HSE06": 1.29, "screened hybrid": 1.76, "r²SCAN+rVV10": 0.88, "rev-vdW-DF2": 0.9, "r²SCAN+rVV10 with spin–orbit coupling": 0.88}, "valence_band_from_the_vacuum_eV": {"HSE06": -6.16, "screened hybrid": -6.36, "r²SCAN+rVV10": -5.9, "rev-vdW-DF2": -5.94, "r²SCAN+rVV10 with spin–orbit coupling": -5.9}, "static_screening_length_in_r²SCAN+rVV10_Å": 46.4, "formation_energy_eV_per_formula_unit": {"HSE06": -2.77, "r²SCAN+rVV10": -2.63, "rev-vdW-DF2": -2.54}}, "formation_energy_when_neutral_eV": {"caution": "Some of these results are doubtful; see the notes after them.", "from hcp Y and bcc Mo": {"HSE06": -0.59, "r²SCAN+rVV10": -0.94, "rev-vdW-DF2": -0.64}, "on the two limits": "They are lower bounds, since a guest's own compounds with the host's elements may form first, which can raise them by several eV.", "Mo-rich, with Y from hcp Y": {"HSE06": -0.59, "r²SCAN+rVV10": -0.94, "rev-vdW-DF2": -0.64}, "S-rich, with Y from hcp Y": {"HSE06": -3.37, "r²SCAN+rVV10": -3.57, "rev-vdW-DF2": -3.18}, "notes_on_the_results": {"caution": ["In rev-vdW-DF2 a carrier spreads over the cell, unlike in HSE06."]}}, "charge_with_the_Fermi_level_at_mid_gap": {"HSE06": "0 or -1", "screened hybrid": "-1", "r²SCAN+rVV10": "-1", "rev-vdW-DF2": "-1"}, "charges_stable_within_the_gap": {"HSE06": [0, -1], "screened hybrid": [0, -1]}, "charge_transition_levels": [{"transition": "(0/-1)", "caution": "Some of these results are doubtful; see the notes after them.", "from_the_vacuum_eV": {"HSE06": -5.58, "screened hybrid": -5.6, "r²SCAN+rVV10": -5.63, "rev-vdW-DF2": -5.68, "r²SCAN+rVV10 with spin–orbit coupling": -5.62}, "above_the_valence_band_eV": {"HSE06": 0.58, "screened hybrid": 0.76, "r²SCAN+rVV10": 0.27, "rev-vdW-DF2": 0.26, "r²SCAN+rVV10 with spin–orbit coupling": 0.27}, "below_the_conduction_band_eV": {"HSE06": 0.71, "screened hybrid": 1.0, "r²SCAN+rVV10": 0.61, "rev-vdW-DF2": 0.65, "r²SCAN+rVV10 with spin–orbit coupling": 0.6}, "notes_on_the_results": {"caution": ["In rev-vdW-DF2 a carrier spreads over the cell, unlike in HSE06."]}}, {"transition": "(-1/-2)", "from_the_vacuum_eV": {"HSE06": -4.42, "screened hybrid": -4.4, "r²SCAN+rVV10": -4.38, "rev-vdW-DF2": -4.38, "r²SCAN+rVV10 with spin–orbit coupling": -4.38}, "above_the_valence_band_eV": {"HSE06": 1.74, "screened hybrid": 1.96, "r²SCAN+rVV10": 1.52, "rev-vdW-DF2": 1.56, "r²SCAN+rVV10 with spin–orbit coupling": 1.52}, "below_the_conduction_band_eV": {"HSE06": -0.45, "screened hybrid": -0.21, "r²SCAN+rVV10": -0.64, "rev-vdW-DF2": -0.65, "r²SCAN+rVV10 with spin–orbit coupling": -0.64}}], "agreement_of_the_methods": "HSE06, r²SCAN+rVV10 and rev-vdW-DF2 agree on the sign of the formation energy from the elements, and span 0.35 eV, or 37% of the largest. HSE06, screened hybrid, r²SCAN+rVV10 and rev-vdW-DF2 agree on its charge at mid-gap, though a level lies close to there. From the vacuum, the 4 functionals' (0/-1) levels span 0.10 eV, or 8% of HSE06's gap. From the vacuum, the 4 functionals' (-1/-2) levels span 0.04 eV, or 3% of HSE06's gap.", "states": [{"charge": 0, "method": "HSE06", "net_spin_μB": 1, "structure": "One Y lies on a site of Mo, with 6 S at 2.68 Å and 6 Mo at 3.43 Å.", "largest_moments_μB": ["Mo 0.42", "Mo 0.42", "Mo 0.37", "Mo 0.37", "Mo -0.35", "Mo -0.34", "Y 0.06"], "Bader_charges_e": ["Y +1.87"], "one_electron_levels_in_the_gap_eV": {"HSE06": ["0.78: up, empty, 60% on Mo, 35% on S, 6% on Y", "1.13: up, empty, 79% on Mo, 21% on S", "0.50: down, empty, 66% on Mo, 28% on S, 6% on Y", "1.03: down, empty, 62% on Mo, 33% on S, 5% on Y"], "r²SCAN+rVV10 with spin–orbit coupling": ["0.02: empty", "0.34: empty", "0.52: empty", "0.77: empty"]}, "nearest_atoms": ["Y 0.00 0.00 0.00", "S -1.90 -1.08 1.54", "S -0.01 2.19 1.54", "S -1.90 -1.08 -1.54", "S -0.01 2.19 -1.54", "S 1.89 -1.09 -1.55", "S 1.89 -1.09 1.55", "Mo -3.43 -0.05 0.00", "Mo -1.67 3.00 0.00", "Mo 1.63 3.01 0.00", "Mo -1.79 -2.92 0.00", "Mo 1.77 -2.94 0.00", "Mo 3.43 -0.07 0.00"], "next_states_found": [{"higher_by_eV": {"HSE06": 0.21}, "net_spin_μB": 3, "structure": "One Y lies on a site of Mo, with 6 S at 2.68 Å and 6 Mo at 3.44 Å."}]}, {"charge": -1, "method": "HSE06", "net_spin_μB": 0, "structure": "One Y lies on a site of Mo, with 6 S at 2.67 Å and 6 Mo at 3.42 Å.", "largest_moments_μB": ["Mo 0.27", "Mo -0.27", "Mo 0.18", "Mo -0.17", "Mo -0.11", "Mo 0.10"], "Bader_charges_e": ["Y +1.85"], "one_electron_levels_in_the_gap_eV": {"HSE06": ["0.90: up, empty, 59% on Mo, 35% on S, 6% on Y", "0.90: down, empty, 59% on Mo, 35% on S, 6% on Y"], "r²SCAN+rVV10 with spin–orbit coupling": ["0.51 (×2): empty"]}, "charge_correction_eV": 0.69, "nearest_atoms": ["Y 0.00 0.00 0.00", "S 0.00 2.19 1.54", "S 0.00 2.19 -1.54", "S 1.90 -1.09 1.54", "S 1.90 -1.09 -1.54", "S -1.90 -1.09 -1.54", "S -1.90 -1.09 1.54", "Mo 1.76 -2.93 0.00", "Mo -1.76 -2.93 0.00", "Mo -1.65 2.99 0.00", "Mo 3.42 -0.06 0.00", "Mo 1.65 2.99 0.00", "Mo -3.42 -0.06 0.00"], "next_states_found": [{"higher_by_eV": {"HSE06": 0.28}, "net_spin_μB": 2, "structure": "One Y lies on a site of Mo, with 6 S at 2.68 Å and 6 Mo at 3.42 (×4) and 3.44 (×2) Å."}]}, {"charge": -2, "method": "HSE06", "net_spin_μB": 1, "structure": "One Y lies on a site of Mo, with 6 S at 2.67 Å and 6 Mo at 3.41 Å.", "largest_moments_μB": ["Mo 0.13", "Mo 0.13", "Mo 0.13", "Mo 0.13", "Mo 0.12", "Mo 0.12", "Y 0.06"], "Bader_charges_e": ["Y +1.84"], "one_electron_levels_in_the_gap_eV": {"HSE06": ["0.57: up, filled, 57% on Mo, 37% on S, 6% on Y", "0.20 (×2): down, filled, 65% on Mo, 29% on S, 6% on Y", "1.07: down, empty, 61% on Mo, 35% on S"], "r²SCAN+rVV10 with spin–orbit coupling": ["0.06: filled", "0.12: filled", "0.50: filled", "0.71: empty"]}, "charge_correction_eV": 2.81, "nearest_atoms": ["Y 0.00 0.00 0.00", "S 0.00 2.17 -1.55", "S 1.88 -1.09 1.55", "S 1.88 -1.09 -1.55", "S -1.88 -1.09 -1.55", "S -1.88 -1.09 1.55", "S 0.00 2.17 1.55", "Mo 1.75 -2.93 0.00", "Mo 3.41 -0.05 0.00", "Mo 1.66 2.98 0.00", "Mo -1.75 -2.93 0.00", "Mo -1.66 2.98 0.00", "Mo -3.41 -0.05 0.00"]}], "run_times": ["r²SCAN+rVV10 single point in our DFT code (48 atoms): 20 s on 4 vCPUs (AMD EPYC).", "r²SCAN+rVV10 rough relaxations of the search, up to eight in turn, in our DFT code, 15 runs (48 atoms): 58 to 1,472 s each on 4 vCPUs (AMD EPYC 9755).", "relaxations with a learned potential, and not DFT (48 atoms): 4 s on one shared H100.", "r²SCAN+rVV10 single point in our DFT code, 5 runs (108 atoms): 23 to 266 s each on 16 vCPUs (AMD EPYC, AMD EPYC 9755).", "r²SCAN+rVV10 relaxation in our DFT code, 8 runs (108 atoms): 80 to 274 s each on 16 vCPUs (AMD EPYC 9755, Intel Xeon 6975P-C).", "HSE06 single point in our DFT code (108 atoms): 11 s on one H200.", "HSE06 relaxation in our DFT code, 7 runs (108 atoms): 16 to 51 s each on one H100.", "HSE06 search for a lower electronic state in our DFT code, 3 runs (108 atoms): 38 to 58 s each on one H100.", "r²SCAN+rVV10 search for a lower electronic state in our DFT code, 3 runs (108 atoms): 497 to 551 s each on 16 vCPUs (AMD EPYC 9755, Intel Xeon 6975P-C).", "screened hybrid single point in our DFT code (108 atoms): 22 s on one H200.", "screened hybrid single point with a search for a lower electronic state in our DFT code, 3 runs (108 atoms): 87 to 111 s each on one H100.", "rev-vdW-DF2 single point in our DFT code (108 atoms): 31 s on 16 vCPUs (AMD EPYC).", "rev-vdW-DF2 relaxation with a search for a lower electronic state in our DFT code, 3 runs (108 atoms): 79 to 313 s each on 16 vCPUs (AMD EPYC 9755).", "r²SCAN+rVV10 spin–orbit single point in our DFT code (108 atoms): 16 s on one H200.", "r²SCAN+rVV10 spin–orbit single point with a search for a lower electronic state in our DFT code, 3 runs (108 atoms): 18 to 66 s each on one H100."]}